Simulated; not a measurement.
{"formula": "La2Si2O7", "space_group": "P1", "property": "point defect", "of": {"defect": "Al on Si's site", "site": ["Si", "1a", 0.5766, 0.4371, 0.3561]}, "method": {"name": "r²SCAN supercell at one k-point, searched from several starting structures in PBEsol, corrected for its size, and set against HSE06's band edges", "program": "VASP 6.6.1, with our DFT code for the band edges and the permittivity, and pydefect 0.10.1 for the correction", "known_error": "Twenty-four acceptors' levels were 0.26 eV from measured ones on average, and mostly too deep, and localised holes were up to 0.8 eV too deep; formation energies were 0.5 eV off for Schottky and Frenkel pairs, nearly all in halides, and a like calculation of neutral oxygen vacancies was 0.8 eV off."}, "notes": ["The remaining notes are on the crystal's structure and ground state.", "The gap in r²SCAN is typically 20 to 30% too narrow, by our tests."], "caution": "Some of these results are doubtful; see the notes after them.", "values": {"host_band_gap_eV": 6.16, "stable_charges": null, "transition_levels": [{"charges": "+2/+1", "above_valence_band_eV": null, "below_conduction_band_eV": null}, {"charges": "+1/0", "above_valence_band_eV": null, "below_conduction_band_eV": null}, {"charges": "0/-1", "above_valence_band_eV": 1.32, "below_conduction_band_eV": 4.84, "kind": "hole localised at the defect"}], "formation_energy_with_fermi_level_at_valence_band_top_eV": {"+2": 0.47, "+1": null, "0": 1.5, "-1": 2.82}, "formation_energy_with_fermi_level_in_mid_gap_eV": -0.26, "growth_for_these_energies": {"favours_the_defect": "most", "chemical_potentials_from_elements_at_0_K_eV": {"Al": -6.62, "Si": -7.08}, "in_equilibrium_with": ["O₂ gas at 1000 K and 1 bar", "solid LaAlO₃ from the Materials Project"]}, "unpaired_electrons": {"+2": 1, "+1": 0, "0": 1, "-1": 0}, "capture_of_a_carrier": {"charge_before": 0, "captures": "electron", "zero_phonon_line_eV": 4.84, "relaxation_energy_eV": 1.23, "mean_phonon_energy_meV": 66, "huang_rhys_factor": 18.6, "classical_barrier_to_nonradiative_capture_eV": 2.64, "emission_peak_if_radiative_eV": 3.61, "emission_width_at_300_K_eV": 0.73}}, "structure": {"cell": {"a": 6.768, "b": 6.952, "c": 6.988, "alpha": 63.68, "beta": 88.03, "gamma": 88.82}, "sites": [["La", "1a", 0, 0, 0], ["La", "1a", 0.0624, 0.5271, 0.481], ["La", "1a", 0.3081, 0.003, 0.4921], ["La", "1a", 0.5745, 0.4412, 0.8538], ["Si", "1a", 0.1111, 0.4818, 0.9661], ["Si", "1a", 0.4614, 0.8725, 0.0539], ["Si", "1a", 0.5766, 0.4371, 0.3561], ["Si", "1a", 0.8082, 0.0183, 0.497], ["O", "1a", 0.0267, 0.6077, 0.0987], ["O", "1a", 0.2397, 0.6227, 0.7421], ["O", "1a", 0.2565, 0.2794, 0.0967], ["O", "1a", 0.3138, 0.9631, 0.857], ["O", "1a", 0.3205, 0.8202, 0.2652], ["O", "1a", 0.3667, 0.3552, 0.4779], ["O", "1a", 0.5556, 0.6257, 0.107], ["O", "1a", 0.6385, 0.0407, 0.01], ["O", "1a", 0.6437, 0.8488, 0.6441], ["O", "1a", 0.6755, 0.2317, 0.3233], ["O", "1a", 0.7085, 0.5079, 0.4982], ["O", "1a", 0.9316, 0.3906, 0.874], ["O", "1a", 0.9541, 0.9165, 0.3747], ["O", "1a", 0.9636, 0.1155, 0.6073]], "relaxed_in": "r²SCAN", "starting_structure": "a guess, made by putting other elements into another crystal's structure, and relaxing or resizing it with learned potentials"}, "ground_state": {"method": "r²SCAN", "program": "our DFT code", "energy_above_hull_meV_per_atom": 18, "magnetic_order": "none"}, "notes_on_the_results": {"notes": ["Charges from +3 to −1 were calculated, in a supercell of 66 atoms whose images lie 9.6 Å apart. There, at one mean-value k-point, away from Γ, VASP relaxed 17 defect structures with PBEsol, and then, with r²SCAN, the best at each charge that the defect held. A relaxation stops, often at its first step in the second functional, once it is predicted to gain under 4 meV more in the first or 8 meV in the second, and that gain is counted. One that runs out of steps may have up to 50 meV left. The size correction (after Kumagai and Oba) uses a static permittivity of 11.5 to 14.9 by axis. Of three sites it is on the one that is lowest at a charge of −1, by 0.09 and 0.37 eV in PBEsol. Its other charges were started only there, and on another site its levels may differ. Of the four sites that Si has, only three were calculated.", "Aligned by the mean electrostatic potential, HSE06's valence-band top lies 0.78 eV below r²SCAN's, and its conduction-band bottom 0.36 eV above r²SCAN's, whose gap is 5.02 eV with the supercell's settings. Unless it is said below, a deep level stays put while those edges move, so its depth changes by that edge's shift.", "The charges' crossing (+2/−1) lies 0.78 eV above the valence-band top. At the level (0/−1) the hole is localised on a single O (one with 2 La and 1 Si neighbours). Its energy is taken from the orbital that it empties, in the distorted cell with that orbital filled, since r²SCAN would spread it out, and moves with the valence-band top from r²SCAN to HSE06.", "At a charge of −1, it has 4 O at 1.71 to 1.78 Å, where Si had 4 O at 1.59 to 1.67 Å. At a charge of +2, with one unpaired electron and 81% of the atoms' spin on two O, it has 6 O at 1.77 to 2.10 Å, where Si had 4 O at 1.59 to 1.67 Å, and lies 0.7 Å off the site, and 2 O atoms have moved 1.1 Å off their sites, and two O have formed a bond of 1.39 Å. At a charge of 0 the defect has the localised hole. 71% of its orbital is on one O, with 10% on another O nearby. The first O's bond to Si, of 1.61 Å, lengthens by 0.05 Å, and its 2 bonds to La, of 2.37 to 2.42 Å, lengthen by between 0.14 and 0.21 Å.", "At a charge of 0 the defect can capture an electron from the conduction-band bottom, which frees 4.84 eV. The atoms then move, by 2.8 amu^½ Å in mass-weighted distance, and give 1.23 eV to phonons, so the emission peaks at 3.61 eV. Of that relaxation, 0.39 eV is the correction for the cell's size, mostly for the ions' polarisation beyond it. The motion and its forces are only those within the cell. By the forces that set off that motion, the phonons' mean energy is 66 meV, and so the Huang–Rhys factor is 19. That makes the band 0.67 eV wide at half its height in the cold, and 0.73 eV at 300 K. The two states' parabolas cross 2.6 eV up, which is the classical barrier to capture without light. Any error in HSE06's gap passes into these energies. Stiff modes rule the phonons' mean energy, so the Huang–Rhys factor is a lower bound. In our tests in GaN, this method's emission peaks were 0.15 to 0.9 eV too low.", "Much of the conduction-band bottom lies on La, whose 4f levels r²SCAN misplaces, so the defect's levels are less sure than usual.", "The closed shell at a charge of +1 came out unstable beside a stable open one, from whose structure it wasn't started. So a lower form or spin of it may have been missed, and its energy and levels aren't settled. By this method a hole also traps itself in the perfect crystal, by 1.00 eV, so no more than the rest of its depth binds it to the defect.", "These numbers aren't settled, and are only for information. The charges that came out stable are +2, 0 and −1. With the Fermi level at the valence-band top, the formation energy came out at 1.09 eV at a charge of +1. Counted from the valence-band top, the runs put the level (+2/0) at 0.51 eV.", "O₂ is taken as no richer than at 1000 K and 1 bar, and all else is at 0 K. With the Fermi level less than 3.34 eV below the conduction-band bottom its energy is below zero, so it would form until it had pushed the Fermi level back.", "Its structure at a charge of +1 isn't described here, and may differ by bonds that are broken or made. Only the nearest neighbours are listed, so longer bonds may be left out. HSE06 often makes so wide a gap too narrow, by a few tenths of an eV or, in the widest, by over 2 eV, so levels may lie further from one edge or both than is given, and one just inside the true gap may be missed. The edges' error also passes into the formation energies of charged states, and of those with a shallow or localised carrier.", "The remaining notes are on the crystal's structure and ground state.", "The crystal lies 18 meV per atom above another structure of this formula, in space group P4_1."]}, "run_times": {"this_property": ["Our DFT code, r²SCAN single point (22 atoms, 36 k-points): 34 s on 4 vCPUs (Intel Xeon).", "Our DFT code, HSE06 single point with band energies (22 atoms, 3×3×3 k-mesh, bands at 2 k-points): 97 s on 16 vCPUs (AMD EPYC).", "Our DFT code, r²SCAN single point with band energies (22 atoms, 72 k-points, bands at 4 k-points): 18 s on 16 vCPUs (Intel Xeon).", "Our DFT code, r²SCAN DFPT Γ-point phonons, permittivity and Born charges with their ground state (22 atoms, 36 k-points, further k-points of its own for the field's response): 75 s on 16 vCPUs (AMD EPYC).", "pydefect, finite-size charge corrections, 26 runs: 2 to 3 s each on 4 vCPUs, summing to 62 s.", "Its runs, timed or not, include those on the perfect crystal, and any on an element, but not those behind its hull of competing phases."]}}